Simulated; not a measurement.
{"formula": "V2NiRh5", "space_group": "I4/mmm", "property": "magnetic ordering temperature, exchange couplings and magnons", "method": {"name": "r²SCAN linear response, with a classical Monte Carlo", "program": "The DFT code and UppASD 6.0.2"}, "notes": ["The spins are turned slightly, with all the electrons free to relax, and the energy is mapped on E = −Σ J e·e over pairs of unit vectors, so a positive J favours parallel spins.", "The Curie–Weiss temperature is much rougher than an ordering temperature, and can have the wrong sign where couplings compete.", "A coupling's neighbours are the number of such pairs that an atom of its first site has, on average.", "An element's sites are numbered as they come in the structure.", "The remaining notes are on the crystal's structure and ground state.", "r²SCAN can give a metal moments that are too large, or that the real one lacks, and can choose the wrong order."], "caution": "Some of these results are doubtful; see the notes after them.", "values": {"curie_temperature_K": 120, "mean_field_temperature_K": 154, "curie_weiss_temperature_K": 154, "model_keeps_the_order": true, "magnon_bandwidth_meV": 167, "spin_wave_stiffness_meV_Å2": 514, "exchange_stiffness_pJ_per_m": 1.5, "mean_spins_with_what_they_induce_μB": {"Ni": 0.76}, "chief_couplings": [{"pair": "Ni–Ni", "distance_Å": 5.27, "neighbours": 8, "J_meV": 0.79}, {"pair": "Ni–Ni", "distance_Å": 5.34, "neighbours": 4, "J_meV": 6.54}, {"pair": "Ni–Ni", "distance_Å": 7.36, "neighbours": 2, "J_meV": 1.16}, {"pair": "Ni–Ni", "distance_Å": 7.55, "neighbours": 4, "J_meV": 1.02}, {"pair": "Ni–Ni", "distance_Å": 9.21, "neighbours": 16, "J_meV": 0.2}]}, "structure": {"cell": {"a": 5.338, "c": 7.356}, "sites": [["V", "4c", 0, 0.5, 0], ["Ni", "2a", 0, 0, 0], ["Rh", "2b", 0, 0, 0.5], ["Rh", "8f", 0.25, 0.25, 0.25]], "relaxed_in": "r²SCAN", "starting_structure": "a calculated one from the Alexandria database"}, "ground_state": {"method": "r²SCAN", "program": "dft", "energy_above_hull_meV_per_atom": 26, "magnetic_order": "ferromagnetic"}, "notes_on_the_results": {"notes": ["In this calculation it is a metal. The moments on V (0.19 μB) and Rh2 (0.14 μB) count as induced, and not as spins. Induced moments are by Hirshfeld's partitioning.", "All of one atom's couplings add up to: Ni +39.8 meV. The model fades them out between 12 and 24 Å, and each sum is of the faded ones, though the chief couplings are given whole.", "In the model this order is stable against every small turn, so no spiral, canting or other order lies lower.", "Moments this small change their size as they turn, which the model leaves out, so the temperatures may be wrong by a factor of two or more.", "The magnons are from linear spin-wave theory without anisotropy. Their stiffness is the geometric mean of three principal values that run from 360 to 610 meV Å². The higher magnons would be broadened by the electrons' spin flips. The model holds these small moments at a fixed size, so its magnons may be far off.", "The response is on a k-mesh of 1,000 points, with a smearing of 0.1 eV.", "A metal's distant couplings converge slowly. In our test on 142 metals of up to 16 atoms, by the force theorem, a k-mesh 1.5 times as fine, with the couplings faded out by 36 Å, changed the mean-field temperature by a median 1%. It changed those stiffnesses and magnon speeds that we would give as values by a median 3%, and one in ten by over 14%, and it reversed the order's stability against small turns in 9 of the metals."]}, "run_times": {"this_property": ["r²SCAN single point (8 atoms, 5×5×5 k-mesh, spin-polarised, light settings): 8 s on 4 vCPUs (AMD EPYC).", "r²SCAN single point with exchange couplings (8 atoms, 10×10×10 k-mesh, spin-polarised): 17 min on 8 vCPUs (Intel Xeon).", "UppASD, classical Heisenberg Monte Carlo temperature scan with the model's ground state and spin waves (1 spin and 277 couplings per cell, supercells of some thousands of spins): 5.0 min on 2 vCPUs (AMD EPYC).", "Together these used 2.4 vCPU-hours."]}}